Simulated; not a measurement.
{"formula": "Ca2MgZn3", "space_group": "R-3m", "property": "electric field gradients and quadrupole couplings", "method": {"name": "r²SCAN", "program": "dft", "known_error": "In our tests on 74 crystals, 83 quadrupole couplings of various elements lay typically 10% from the measured ones, and within 25% four times in five, though small ones can be far off."}, "notes": ["The gradients are for atoms at rest. Vzz is the tensor's principal value of largest size. A coupling is the size of eQVzz/h, for the isotope's tabulated quadrupole moment Q (Stone, IAEA, INDC(NDS)-0833, 2021)."], "caution": "Some of these results are doubtful; see the notes after them.", "structure": {"cell": {"a": 5.704, "c": 13.734}, "sites": [["Ca", "6c", 0, 0, 0.3768], ["Mg", "3a", 0, 0, 0], ["Zn", "9d", 0.5, 0, 0.5]], "relaxed_in": "r²SCAN", "starting_structure": "a calculated one from the Alexandria database"}, "values": {"sites": {"Ca": {"Vzz_1e21_V_per_m2": 0.56, "asymmetry": 0.0, "isotope": "43Ca", "quadrupole_coupling_size_MHz": 0.553, "highest_NQR_line_MHz": 0.118}, "Mg": {"Vzz_1e21_V_per_m2": -0.22, "asymmetry": 0.0, "isotope": "25Mg", "quadrupole_coupling_size_MHz": 1.08, "highest_NQR_line_MHz": 0.325}, "Zn": {"Vzz_1e21_V_per_m2": 1.2, "asymmetry": 0.52, "Vzz_axis": "at 59° to its shortest bond (to Mg)", "isotope": "67Zn", "quadrupole_coupling_size_MHz": 3.54, "highest_NQR_line_MHz": 1.01}}}, "ground_state": {"method": "r²SCAN", "program": "dft", "energy_above_hull_meV_per_atom": 51, "magnetic_order": "none"}, "notes_on_the_results": {"notes": ["At Zn, a coarser mesh of k-points changes the gradient by 6%.", "At Ca and Mg, a coarser mesh of k-points may change the gradient by up to a quarter, or by 0.04 × 10²¹ V/m² where it is small."]}, "run_times": {"this_property": ["r²SCAN single point with electric field gradients (6 atoms, 15×15×15 k-mesh): 17 s on 16 vCPUs (AMD EPYC).", "r²SCAN single point with electric field gradients (6 atoms, 11×11×11 k-mesh): 18 s on 4 vCPUs (AMD EPYC).", "Together these used 5.7 vCPU-minutes."]}}